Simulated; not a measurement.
{"formula": "Ru4AlSi3", "space_group": "I4/mmm", "property": "optical response and colour of a metal", "method": {"name": "r²SCAN", "program": "dft", "known_error": "In our tests on 21 metals, its reflectance near 633 nm missed the measured one by 4 percentage points in the median, but by 19 to 28 in copper, TiN and AuAl₂, and in an earlier test by 38 in VN."}, "notes": ["The spectrum is that of independent particles, without local fields or spin–orbit coupling. The free electrons' damping isn't calculated, but taken as 0.1 eV. The transitions between bands are smeared by 0.1 eV, and their lifetimes, which would smooth peaks and dips, are left out.", "A reflectance is a flat surface's at normal incidence, and the colour is that of its mirror reflection in daylight. They and ε are means over polarisations. The film is free-standing and has that mean ε, and the sunlight is AM1.5G. The sphere is far smaller than the wavelength, and a value for a range is a mean over photon energy.", "The lowest plasmon is taken as the first energy at which ε₁ rises through zero with an ε₂ under 2, or under 5 if that zero is sharp. The strongest peak of energy loss can lie far higher."], "caution": "The crystal's structure or ground state is in some doubt; see the notes after the results.", "values": {"unscreened_plasma_energy_of_free_electrons_eV": 6.19, "least_unscreened_plasma_energy_over_polarisations_eV": 6.05, "polarisation_of_plasmon_and_onset": "none, as they are those of the mean ε", "lowest_plasmon_eV": 1.52, "interband_onset_eV": null, "width_of_clear_window_above_plasmon_eV": 0.0, "reflectance_percent": {"450 nm": 40, "550 nm": 37, "633 nm": 32, "650 nm": 30}, "permittivity_at_633_nm": {"ε1": 8.8, "ε2": 7.0}, "interband_ε2": {"0.5 eV": 16, "0.75 eV": 4.3, "1 eV": 2.0, "1.25 eV": 1.5, "1.5 eV": 2.6, "2 eV": 7.1, "3 eV": 14, "5 eV": 7.4}, "colour_CIELAB": {"L*": 67, "a*": -2, "b*": -5, "C*": 5}, "sunlight_absorbed_by_an_opaque_piece_percent": 48, "daylight_through_a_10_nm_film_percent": 39, "width_of_hyperbolic_range_eV": 0.0, "absorption_of_a_small_sphere_in_water_um2_per_um3": {"400 to 700 nm": 9.4, "700 to 1350 nm": 14}, "mean_interband_ε2_from_800_to_2500_nm": 3.8}, "structure": {"cell": {"a": 4.127, "c": 11.706}, "sites": [["Ru", "8g", 0, 0.5, 0.128], ["Al", "2a", 0, 0, 0], ["Si", "2b", 0, 0, 0.5], ["Si", "4e", 0, 0, 0.2474]], "relaxed_in": "r²SCAN", "starting_structure": "a calculated one from the Alexandria database"}, "ground_state": {"method": "r²SCAN", "program": "dft", "energy_above_hull_meV_per_atom": 5, "magnetic_order": "none"}, "notes_on_the_results": {"notes": ["The free electrons' plasma energy is 6.19 eV (6.3 across c and 6.1 along c). With the transitions between bands, the lowest plasmon lies at 1.52 eV, where the mean ε₁ rises through zero and ε₂, with the free electrons' part, is 3.8. With such a loss a zero counts only if its width is under a fifth of its energy, and this one's width is 0.27 eV, which depends on the assumed damping.", "Up to 8 eV, the mean ε₂ of the transitions between bands has a local peak of 18 at 3.3 eV. It is already over 1 at 0.3 eV, the lowest energy that is looked at, so no onset is given. It is over 1 at the plasmon, so no clear window, in which it would stay under 1, opens there.", "Between 0.5 and 5 eV, a small sphere of it in water absorbs with its most prominent peak at 1.41 eV, where its cross-section for each volume is 44 μm² per μm³ and ε is −3.6 + 3.4i. By 5 eV that cross-section has risen further, to 55. The sphere's plasmon needs ε₁ near −3.5 and a small ε₂.", "From 4.85 eV to 4.94 eV, ε₁ is negative for one polarisation and positive for another. But to count as hyperbolic it has to be larger in size than ε₂ in both, and no such range is 0.05 eV wide. Within that stretch it comes nearest at 4.90 eV, where ε is −0.29 + 8.5i across c and 0.33 + 8.2i along c.", "The remaining notes are on the crystal's structure and ground state.", "The crystal lies 5 meV per atom above another structure of this formula, one from our own calculations in space group R-3m."]}, "run_times": {"this_property": ["r²SCAN single point with independent-particle optics (8 atoms, 576 k-points, 53 empty bands, k·p interpolation between the k-points): 7.1 min on 4 vCPUs (AMD EPYC)."]}}